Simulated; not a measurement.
{"formula": "AgZn4Ga2", "space_group": "P1", "property": "electric field gradients and quadrupole couplings", "method": {"name": "r²SCAN", "program": "dft", "known_error": "In our tests on 74 crystals, 83 quadrupole couplings of various elements lay typically 10% from the measured ones, and within 25% four times in five, though small ones can be far off."}, "notes": ["The gradients are for atoms at rest. Vzz is the tensor's principal value of largest size. A coupling is the size of eQVzz/h, for the isotope's tabulated quadrupole moment Q (Stone, IAEA, INDC(NDS)-0833, 2021). A site's number counts its element's sites in the structure's order."], "caution": "Some of these results are doubtful; see the notes after them.", "structure": {"cell": {"a": 5.037, "b": 7.333, "c": 7.533, "alpha": 116.27, "beta": 107.52, "gamma": 89.92}, "sites": [["Ag", "1a", 0, 0, 0], ["Ag", "1a", 0.4032, 0.3934, 0.7502], ["Zn", "1a", 0.0879, 0.6721, 0.6658], ["Zn", "1a", 0.1801, 0.3559, 0.364], ["Zn", "1a", 0.295, 0.3872, 0.069], ["Zn", "1a", 0.3996, 0.0451, 0.7925], ["Zn", "1a", 0.5117, 0.799, 0.0434], ["Zn", "1a", 0.4026, 0.0572, 0.3943], ["Zn", "1a", 0.595, 0.6879, 0.6692], ["Zn", "1a", 0.9525, 0.601, 0.9462], ["Ga", "1a", 0.2082, 0.7105, 0.3505], ["Ga", "1a", 0.6573, 0.2095, 0.2235], ["Ga", "1a", 0.7627, 0.8177, 0.4243], ["Ga", "1a", 0.8655, 0.1922, 0.7346]], "relaxed_in": "r²SCAN", "starting_structure": "a calculated one from the Alexandria database"}, "values": {"sites": {"Ag1": {"Vzz_1e21_V_per_m2": -2.53, "asymmetry": 0.19}, "Ag2": {"Vzz_1e21_V_per_m2": 2.73, "asymmetry": 0.61}, "Zn1": {"Vzz_1e21_V_per_m2": -3.27, "asymmetry": 0.68, "isotope": "67Zn", "quadrupole_coupling_size_MHz": 9.66, "highest_NQR_line_MHz": 2.69}, "Zn2": {"Vzz_1e21_V_per_m2": 2.03, "asymmetry": 0.21, "isotope": "67Zn", "quadrupole_coupling_size_MHz": 5.98, "highest_NQR_line_MHz": 1.78}, "Zn3": {"Vzz_1e21_V_per_m2": 5.02, "asymmetry": 0.11, "isotope": "67Zn", "quadrupole_coupling_size_MHz": 14.8, "highest_NQR_line_MHz": 4.43}, "Zn4": {"Vzz_1e21_V_per_m2": -3.63, "asymmetry": 0.4, "isotope": "67Zn", "quadrupole_coupling_size_MHz": 10.7, "highest_NQR_line_MHz": 3.12}, "Zn5": {"Vzz_1e21_V_per_m2": -3.33, "asymmetry": 0.44, "isotope": "67Zn", "quadrupole_coupling_size_MHz": 9.83, "highest_NQR_line_MHz": 2.85}, "Zn6": {"Vzz_1e21_V_per_m2": 2.42, "asymmetry": 0.87, "isotope": "67Zn", "quadrupole_coupling_size_MHz": 7.13, "highest_NQR_line_MHz": 1.93}, "Zn7": {"Vzz_1e21_V_per_m2": 3.82, "asymmetry": 0.83, "isotope": "67Zn", "quadrupole_coupling_size_MHz": 11.3, "highest_NQR_line_MHz": 3.06}, "Zn8": {"Vzz_1e21_V_per_m2": 3.08, "asymmetry": 0.97, "isotope": "67Zn", "quadrupole_coupling_size_MHz": 9.08, "highest_NQR_line_MHz": 2.41}, "Ga1": {"Vzz_1e21_V_per_m2": -3.35, "asymmetry": 0.32, "Vzz_axis": "at 55° to its shortest bond (to Ga)", "isotope": "69Ga", "quadrupole_coupling_size_MHz": 13.8, "highest_NQR_line_MHz": 7.04}, "Ga2": {"Vzz_1e21_V_per_m2": 4.51, "asymmetry": 0.27, "Vzz_axis": "at 73° to its shortest bond (to Zn)", "isotope": "69Ga", "quadrupole_coupling_size_MHz": 18.6, "highest_NQR_line_MHz": 9.44}, "Ga3": {"Vzz_1e21_V_per_m2": -4.98, "asymmetry": 0.35, "Vzz_axis": "towards a neighbouring Zn", "isotope": "69Ga", "quadrupole_coupling_size_MHz": 20.6, "highest_NQR_line_MHz": 10.5}, "Ga4": {"Vzz_1e21_V_per_m2": 7.5, "asymmetry": 0.98, "isotope": "69Ga", "quadrupole_coupling_size_MHz": 31.0, "highest_NQR_line_MHz": 17.8}}}, "ground_state": {"method": "r²SCAN", "program": "dft", "energy_above_hull_meV_per_atom": 102, "magnetic_order": "none"}, "notes_on_the_results": {"notes": ["By Löwdin's projections, Ga2's p orbital along the axis of Vzz holds 0.87 electrons, and the two across it 0.98 each on average; Ga3's p orbital along the axis of Vzz holds 0.90 electrons, and the two across it 0.83 each on average; Ga4's p orbital along the axis of Vzz holds 0.83 electrons, and the two across it 1.00 each on average. These counts move charge from anions to cations, so they compare only between sites with like neighbours, and to about 0.03 electron. In our tests an imbalance of under 0.2 electron followed the gradient poorly.", "At Ag1, Ag2, Zn1, Zn2, Zn3, Zn4, Zn5, Zn6, Zn7 and Zn8, a coarser mesh of k-points may change the gradient by up to a quarter, or by 0.04 × 10²¹ V/m² where it is small.", "Where the asymmetry is near 1, Vzz's sign and axis say little.", "The remaining notes are on the crystal's structure and ground state.", "The crystal's relaxation moved far from the starting structure."]}, "run_times": {"this_property": ["r²SCAN single point with electric field gradients, 2 runs (14 atoms): 57 s (420 k-points) and 3.4 min (882 k-points) on 16 vCPUs (Intel Xeon).", "r²SCAN single point (14 atoms, 420 k-points): 95 s on 16 vCPUs (Intel Xeon).", "Together these used 94 vCPU-minutes."]}}